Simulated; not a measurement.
{"title": "Co-reactant's ligand exchange, on α-cristobalite SiO₂(101) with 4.9 single silanols per nm²: first SbI₃ binds at O–H and loses I as HI; and in this step H₂O replaces the grafted group's I with OH, releasing HI", "sort": "co-reactant's ligand exchange", "process": "Steps of this sort occur in a co-reactant's half-cycle of atomic layer deposition. These molecules and this surface are one of many combinations that were calculated for comparison, and need not be a working process.", "equation": "O–SbI₂* + H₂O → O–SbI(OH)* + HI", "notation": "A star marks what is bound to the surface. The atoms before a grafted atom count the surface's hydrogens that its ligands have taken, and it may be bonded to more.", "surface": "α-cristobalite SiO₂(101) with 4.9 single silanols per nm², carrying the product of O–H* + SbI₃ → O–SbI₂* + HI. Its Sb atom is bonded to one O of the face's own", "molecules": ["SbI₃, antimony triiodide", "H₂O, water", "HI, hydrogen iodide"], "series": [{"series": "on α-cristobalite SiO₂(101) with 4.9 single silanols per nm²: first MI₃ binds at O–H and loses I as HI; and in this step H₂O replaces the grafted group's I with OH, releasing HI", "what_changes": "the central atom M", "here": "Sb"}, {"series": "on α-cristobalite SiO₂(101) with 4.9 single silanols per nm²: first SbL₃ binds at O–H and loses L as HL; and in this step H₂O replaces the grafted group's L with OH, releasing HL", "what_changes": "the ligand L", "here": "I"}], "method": {"slab": "The slab was cut from the bulk crystal, with two sheets of tetrahedra. Its lowest layers are held at the bulk's places, and their cut bonds are capped with H. Its top was annealed with the learned potential PET-MAD-S 1.6, and r²SCAN+rVV10 then chose among several forms. The cell has r²SCAN+rVV10's own lattice constants. For this record DFT relaxed all but the 40 held atoms of the slab's 114 (Si₃₂SbH₁₅O₆₄I₂), in a periodic cell of 12.86 by 12.86 Å at 99° (1.63 nm²) that is 25 Å high.", "dft": "Plane-wave PAW DFT in our DFT code, with a cutoff of 540 eV (around which the plane waves fade out), the Γ point alone, Gaussian smearing of 0.01 eV and a dipole correction. Each gas is one molecule in a box, at the same cutoff. Structures were converged on r²SCAN+rVV10's own forces, to 0.03 eV/Å unless a doubt says otherwise, by our optimiser, in which a learned potential only chooses the next point. Each energy is then a single point with a search for lower electronic states, magnetic ones included. The values in HSE06-D3(BJ), rev-vdW-DF2, RPBE and ωB97M-V are such single points on r²SCAN+rVV10's structures, and not those methods' own minima or saddles. RPBE has no dispersion term, so can put a state that dispersion binds, as it does a large adsorbed molecule, far too high.", "search": "Paths were searched with the potential PET-MAD (PET-MAD-S 1.6, learned from r²SCAN without spin), with D3(BJ) added. From 6 choices of reacting atoms it relaxed 205 poses with the bonds half made, tried to climb from 34 of them to saddles, and drove the bonds from 20 other starts, and found 26 paths, repeats included. The choices were of these sorts: at the grafted Sb, with the molecule's hydrogen going straight to the I; at the grafted Sb, with the molecule's proton passed on by an OH bonded to one Si. A second learned potential made 151 further searches for saddles and relaxed 200 poses of the adsorbed gas. 4 of the lowest paths were then tried in DFT. The record gives one that runs downhill from the gas if there is one, and otherwise the lowest, preferring those without side reactions. Each saddle has a negative curvature in DFT, and was followed down on both sides. A lower path, or another reaction altogether, may exist. Any barrier between the gas and the path's start wasn't searched for in DFT.", "clusters": "A value “on a cluster” is the slab's in ωB97M-V, plus the named method's less ωB97M-V's on H7I2O3SbSi, which is cut from each structure around the reacting atoms, with H on its 4 cut bonds. A gas is its own cluster. Those runs are our DFT code's, all-electron and scalar-relativistic, with the functionals in x2c-TZVPPall with added diffuse functions, and with no counterpoise correction. CCSD(T) is on restricted Hartree–Fock orbitals, with a frozen core and frozen natural orbitals, in x2c-TZVPPall, and MP2 adds the step to x2c-QZVPPall with diffuse functions, without extrapolating. Whatever the cluster leaves out, such as most of a molecule's binding by dispersion, stays the hybrid's. As a test of the cut, the change from r²SCAN+rVV10 to ωB97M-V in the barrier differs by 0.03 eV between cluster and slab, or 2% of that value.", "zero_point_terms": "They are harmonic, from the vibrations of 10 atoms at and around the reacting bonds, with all the others held. Each is for r²SCAN+rVV10's own states, and needn't suit a method whose value is between others.", "warnings": "The optimiser's points go through the program's interface for dynamics, which can warn of a trajectory's energy whenever the search jumps to an unrelated structure. A real change of electronic state at a given structure shows against its single point, and is then listed as a doubt."}, "known_errors": ["This sort of step missed our check against measurements. Against 4 measured apparent activation energies, of silanes with silica's OH and of water with Al–CH₃, with zero-point terms added, r²SCAN+rVV10 was off by 0.27 eV on average (31% of their mean size), and too low in 2. On the same structures the error was 0.26 eV (30%) in HSE06-D3(BJ), 0.28 eV (33%) in rev-vdW-DF2, 0.48 eV (56%) in RPBE. Of 5 differences over 0.3 eV between those cases, r²SCAN+rVV10 had the right sign in 3, and was off by 0.45 eV (55%) on average. One reference was measured in supercritical CO₂, and one is our slope through two measured rates. No barrier of a metal precursor, or on a nitride, was checked. As a rough test of energies, one molecule's ligand exchanges in r²SCAN+rVV10 released this share of a whole cycle's measured heat, which includes the film's condensation: 72% for Al₂O₃.", "In 97 random steps of this kind, searched with one potential, a second search with twice the tries found a path more than 0.1 eV lower, or one with no barrier, in 16, where barriers averaged 0.9 eV. Three slower ones hadn't ended, and neither search can find a mechanism that wasn't among its routes.", "On our structures, mostly of non-metals, VASP's single points repeated 133 of r²SCAN+rVV10's barriers to 0.008 eV on average (1% of their mean size), and 159 reaction energies to 0.012 eV (1%). A finer k-mesh moved such values by under 0.01 eV on average (under 1%), and by 0.17 eV at most.", "Energies are electronic ones, extrapolated to no smearing, with no zero-point, thermal or entropy terms and no spin–orbit coupling. They hold for this slab and coverage, and the slab's size wasn't varied for this case."], "doubts": ["Some of these results are doubtful; see the notes after them."], "reacting_bonds": {"site_and_mechanism": "at the grafted Sb, with the molecule's proton passed on by an OH bonded to one Si", "bonds_to_form": ["Sb112–O115", "H116–O104", "H108–I113"], "bonds_to_break": ["O115–H116", "O104–H108"], "bonds_free_to_break_or_stay": ["Sb112–I113"]}, "outcome": "One saddle was found on the path. The path's largest rise is from the adsorbed complex to the products apart.", "values": [{"quantity": "barrier", "definition": "The energy of the saddle less that of the adsorbed complex. The path itself starts 0.39 eV above the latter, and no barrier between those two was calculated.", "eV": {"r²SCAN+rVV10": 1.1, "CCSD(T) on a cluster": 1.3, "HSE06-D3(BJ)": 1.21, "rev-vdW-DF2": 1.07, "RPBE": 1.08, "ωB97M-V": 1.27}, "agreement": "The slab's 4 methods with dispersion span 0.20 eV, or 18% of r²SCAN+rVV10's value.", "zero_point_term_to_add_eV": {"r²SCAN+rVV10": -0.16}}, {"quantity": "saddle's energy from the gas", "definition": "The energy of the saddle less that of the reactants apart. It's negative where the saddle lies below the gas's level.", "eV": {"r²SCAN+rVV10": 0.36, "CCSD(T) on a cluster": 0.63, "HSE06-D3(BJ)": 0.48, "rev-vdW-DF2": 0.39, "RPBE": 0.7, "ωB97M-V": 0.6}, "agreement": "The slab's 4 methods with dispersion agree on the sign, and span 0.24 eV, or 67% of r²SCAN+rVV10's value. RPBE, without dispersion, has the same sign as r²SCAN+rVV10.", "zero_point_term_to_add_eV": {"r²SCAN+rVV10": -0.05}}, {"quantity": "reverse barrier", "definition": "The energy of the saddle less that of the path's end.", "eV": {"r²SCAN+rVV10": 0.05, "CCSD(T) on a cluster": 0.26, "HSE06-D3(BJ)": 0.07, "rev-vdW-DF2": 0.06, "RPBE": 0.18, "ωB97M-V": 0.24}, "agreement": "The slab's 4 methods with dispersion span 0.19 eV.", "zero_point_term_to_add_eV": {"r²SCAN+rVV10": -0.04}}, {"quantity": "largest rise", "definition": "Each method's own largest rise from one state to a later one, between the reactants and the products, among the states that it calculated. In r²SCAN+rVV10 it's from the adsorbed complex to the products apart.", "eV": {"r²SCAN+rVV10": 1.34, "CCSD(T) on a cluster": 1.3, "HSE06-D3(BJ)": 1.49, "rev-vdW-DF2": 1.29, "RPBE": 1.08, "ωB97M-V": 1.29}, "agreement": "The slab's 4 methods with dispersion span 0.20 eV, or 15% of r²SCAN+rVV10's value.", "zero_point_term_to_add_eV": {"r²SCAN+rVV10": -0.16}}, {"quantity": "adsorption energy", "definition": "The energy of the adsorbed complex less that of the reactants apart. It's negative where the gas binds, before it reacts. Only places near the reacting sites were searched.", "eV": {"r²SCAN+rVV10": -0.74, "CCSD(T) on a cluster": -0.67, "HSE06-D3(BJ)": -0.72, "rev-vdW-DF2": -0.69, "RPBE": -0.38, "ωB97M-V": -0.67}, "agreement": "The slab's 4 methods with dispersion agree on the sign, and span 0.07 eV, or 9% of r²SCAN+rVV10's value. RPBE, without dispersion, has the same sign as r²SCAN+rVV10.", "zero_point_term_to_add_eV": {"r²SCAN+rVV10": 0.11}}, {"quantity": "reaction energy", "definition": "The energy of the products apart less that of the reactants apart. It's negative where the step releases energy. The surface after was relaxed from this path's end, and may not be in its lowest form.", "eV": {"r²SCAN+rVV10": 0.6, "CCSD(T) on a cluster": 0.61, "HSE06-D3(BJ)": 0.76, "rev-vdW-DF2": 0.61, "RPBE": 0.54, "ωB97M-V": 0.61}, "agreement": "The slab's 4 methods with dispersion agree on the sign, and span 0.16 eV, or 27% of r²SCAN+rVV10's value. RPBE, without dispersion, has the same sign as r²SCAN+rVV10.", "zero_point_term_to_add_eV": {"r²SCAN+rVV10": -0.05}}, {"quantity": "reaction energy before anything leaves", "definition": "The energy of the path's end less that of the reactants apart.", "eV": {"r²SCAN+rVV10": 0.31, "CCSD(T) on a cluster": 0.37, "HSE06-D3(BJ)": 0.41, "rev-vdW-DF2": 0.33, "RPBE": 0.53, "ωB97M-V": 0.36}, "agreement": "The slab's 4 methods with dispersion agree on the sign, and span 0.10 eV, or 32% of r²SCAN+rVV10's value. RPBE, without dispersion, has the same sign as r²SCAN+rVV10.", "zero_point_term_to_add_eV": {"r²SCAN+rVV10": -0.02}}, {"quantity": "desorption energy of what leaves", "definition": "The energy of the products apart less that of the path's end. It includes the surface's relaxation afterwards, and no barrier to it was searched for.", "eV": {"r²SCAN+rVV10": 0.3, "CCSD(T) on a cluster": 0.24, "HSE06-D3(BJ)": 0.35, "rev-vdW-DF2": 0.28, "RPBE": 0.01, "ωB97M-V": 0.25}, "agreement": "The slab's 4 methods with dispersion agree on the sign, and span 0.10 eV, or 33% of r²SCAN+rVV10's value.", "zero_point_term_to_add_eV": {"r²SCAN+rVV10": -0.04}}], "rate_constants": {"about": "log₁₀ of rates in s⁻¹ over one saddle at one site, by harmonic transition-state theory. Each takes its method's energies, and r²SCAN+rVV10's quantum vibrations of the atoms that the zero-point terms cover, with those under 50 cm⁻¹ raised to that. The spread is that of the methods with dispersion. It isn't the whole error, since tunnelling, other paths, anharmonic motion and the other atoms' entropy are left out. None is given where a barrier is too low for the theory, or from a molecule that the method binds by under 3kT. They haven't been checked against measurements, and aren't rates of growth or etching.", "tables": [{"of": "From the gas over the saddle. It's for a free site and an ideal gas at 1 Torr, and holds while adsorbed molecules mostly desorb again. None is given where they would mostly fill the site. The products lie above this saddle, so the whole step can be far slower.", "rates": [{"celsius": 100, "log10_per_second": {"r²SCAN+rVV10": -2.4, "CCSD(T) on a cluster": -6.1, "HSE06-D3(BJ)": -4.1, "rev-vdW-DF2": -2.8, "RPBE": -7.0, "ωB97M-V": -5.6}, "spread_in_decades": 3.7}, {"celsius": 200, "log10_per_second": {"r²SCAN+rVV10": -1.7, "CCSD(T) on a cluster": -4.6, "HSE06-D3(BJ)": -3.0, "rev-vdW-DF2": -2.0, "RPBE": -5.3, "ωB97M-V": -4.2}, "spread_in_decades": 2.9}, {"celsius": 300, "log10_per_second": {"r²SCAN+rVV10": -1.2, "CCSD(T) on a cluster": -3.6, "HSE06-D3(BJ)": -2.3, "rev-vdW-DF2": -1.4, "RPBE": -4.2, "ωB97M-V": -3.3}, "spread_in_decades": 2.4}, {"celsius": 400, "log10_per_second": {"r²SCAN+rVV10": -0.8, "CCSD(T) on a cluster": -2.9, "HSE06-D3(BJ)": -1.8, "rev-vdW-DF2": -1.0, "RPBE": -3.4, "ωB97M-V": -2.6}, "spread_in_decades": 2.1}]}, {"of": "From the adsorbed complex over the saddle. The molecule can desorb instead, so this doesn't rank gases by how readily they react. The products lie above this saddle, so the whole step can be far slower.", "rates": [{"celsius": 100, "log10_per_second": {"r²SCAN+rVV10": -0.6, "CCSD(T) on a cluster": -3.4, "HSE06-D3(BJ)": -2.1, "rev-vdW-DF2": -0.3, "RPBE": -0.4, "ωB97M-V": -3.0}, "spread_in_decades": 3.1}, {"celsius": 200, "log10_per_second": {"r²SCAN+rVV10": 2.0, "CCSD(T) on a cluster": -0.2, "HSE06-D3(BJ)": 0.8, "rev-vdW-DF2": 2.2, "RPBE": 2.1, "ωB97M-V": 0.1}, "spread_in_decades": 2.4}, {"celsius": 300, "log10_per_second": {"r²SCAN+rVV10": 3.6, "CCSD(T) on a cluster": 1.8, "HSE06-D3(BJ)": 2.7, "rev-vdW-DF2": 3.8, "RPBE": 3.8, "ωB97M-V": 2.1}, "spread_in_decades": 2.0}, {"celsius": 400, "log10_per_second": {"r²SCAN+rVV10": 4.8, "CCSD(T) on a cluster": 3.3, "HSE06-D3(BJ)": 4.0, "rev-vdW-DF2": 5.0, "RPBE": 4.9, "ωB97M-V": 3.5}, "spread_in_decades": 1.7}]}, {"of": "Backwards from the path's end over the saddle. The molecule can desorb instead, so this doesn't rank gases by how readily they react.", "rates": [{"celsius": 100, "log10_per_second": {"r²SCAN+rVV10": null, "CCSD(T) on a cluster": 8.9, "HSE06-D3(BJ)": 11.5, "rev-vdW-DF2": null, "RPBE": null, "ωB97M-V": 9.3}}, {"celsius": 200, "log10_per_second": {"r²SCAN+rVV10": null, "CCSD(T) on a cluster": 9.5, "HSE06-D3(BJ)": 11.5, "rev-vdW-DF2": null, "RPBE": null, "ωB97M-V": 9.8}}, {"celsius": 300, "log10_per_second": {"r²SCAN+rVV10": null, "CCSD(T) on a cluster": 9.9, "HSE06-D3(BJ)": 11.6, "rev-vdW-DF2": null, "RPBE": null, "ωB97M-V": 10.1}}, {"celsius": 400, "log10_per_second": {"r²SCAN+rVV10": null, "CCSD(T) on a cluster": 10.2, "HSE06-D3(BJ)": 11.6, "rev-vdW-DF2": null, "RPBE": null, "ωB97M-V": 10.4}}]}]}, "notes": ["A separate search over sites and conformers found no product of this equation alone that lies more than 0.05 eV below this path's."], "states": {"about": "All of these are r²SCAN+rVV10's, unless a key names another method. An atom's number is its place in the cell, and a bonded neighbour is any atom within about 1.3 times the sum of the covalent radii, which at a saddle can be a mere contact. Energies count from the surface before the step, with any arriving gas far away. An imaginary wavenumber is from DFT's curvature along a direction that the optimiser's model gave, so its size is a lower limit. Stiff vibrations are the harmonic ones above 1300 cm⁻¹, of the atoms around the reacting bonds alone. A slab's gap and edges are those of the whole thin slab at its k-points, surface states and underside included, so they aren't the material's own. Where a molecule has no bound empty level, its LUMO is a state of its box. The dipole is the whole cell's, and is positive where its positive end is on top.", "in_order": [{"state": "the surface before the step", "is": "a minimum", "lengths_Å": {"H108–I113": 3.42, "O104–H108": 0.97, "Sb112–I113": 2.74}, "stiff_vibrations_per_cm": [3743], "bonded_neighbours_Å": {"O104": "H108 0.97, Si81 1.63", "H108": "O104 0.97", "Sb112": "O98 1.94, I113 2.74, I114 2.81", "I113": "Sb112 2.74"}, "bader_charges_e": {"O104": -1.46, "H108": 0.63, "Sb112": 1.5, "I113": -0.36}, "gap_eV": {"r²SCAN+rVV10": 3.94, "HSE06-D3(BJ)": 4.55}, "band_edges_from_the_vacuum_eV": {"r²SCAN+rVV10": {"highest_filled": -6.85, "lowest_empty": -2.91}, "HSE06-D3(BJ)": {"highest_filled": -7.26, "lowest_empty": -2.7}}, "dipole_e_Å": -0.12}, {"state": "the arriving gas", "is": "a molecule of H₂O", "lengths_Å": {"O115–H116": 0.96}, "stiff_vibrations_per_cm": [1642, 3811, 3913], "bonded_neighbours_Å": {"O115": "H116 0.96, H117 0.96", "H116": "O115 0.96"}, "bader_charges_e": {"O115": -1.13, "H116": 0.57}, "homo_lumo_gap_eV": {"r²SCAN+rVV10": 7.22, "HSE06-D3(BJ)": 7.97}}, {"state": "the adsorbed complex", "is": "a minimum off the path, the lowest that was found with the gas whole, which may lie at another site", "energy_eV": -0.74, "lengths_Å": {"O115–H116": 0.96, "O115–H102": 1.78, "H117–O107": 1.78}, "stiff_vibrations_per_cm": [1658, 3455, 3747, 3852], "bonded_neighbours_Å": {"H102": "O99 0.97", "O107": "H111 0.96, Si84 1.64", "O115": "H116 0.96, H117 0.98", "H116": "O115 0.96", "H117": "O115 0.98"}, "bader_charges_e": {"H102": 0.65, "O107": -1.44, "O115": -1.21, "H116": 0.59, "H117": 0.64, "sum over the atoms from the gas": 0.02}, "gap_eV": {"r²SCAN+rVV10": 3.96, "HSE06-D3(BJ)": 4.58}, "dipole_e_Å": 0.16}, {"state": "the path's start", "is": "a minimum", "energy_eV": -0.35, "lengths_Å": {"Sb112–O115": 2.15, "H116–O104": 1.71, "H108–I113": 2.72, "O115–H116": 1.0, "O104–H108": 0.97, "Sb112–I113": 2.85}}, {"state": "the saddle", "is": "a saddle", "energy_eV": 0.36, "lengths_Å": {"Sb112–O115": 1.97, "H116–O104": 1.01, "H108–I113": 1.77, "O115–H116": 1.58, "O104–H108": 1.38, "Sb112–I113": 3.62}, "angles_deg": {"H116–O115–Sb112": 108, "I113–Sb112–O115": 77, "O115–H116–O104": 167, "H108–O104–H116": 98, "O104–H108–I113": 162, "Sb112–I113–H108": 71}, "imaginary_wavenumber_per_cm": 137, "stiff_vibrations_per_cm": [1415, 2840, 3445], "bonded_neighbours_Å": {"O104": "H116 1.01, Si81 1.64", "H108": "I113 1.77", "Sb112": "O98 1.95, O115 1.97, I114 2.82", "I113": "H108 1.77", "O115": "H117 0.98, Sb112 1.97", "H116": "O104 1.01"}, "bader_charges_e": {"O104": -1.45, "H108": 0.31, "Sb112": 1.73, "I113": -0.33, "O115": -1.24, "H116": 0.66}, "gap_eV": {"r²SCAN+rVV10": 3.54, "HSE06-D3(BJ)": 4.14}, "dipole_e_Å": -0.19}, {"state": "the path's end", "is": "a minimum", "energy_eV": 0.31, "lengths_Å": {"Sb112–O115": 1.95, "H116–O104": 0.98, "H108–I113": 1.64, "O115–H116": 1.74, "O104–H108": 1.88, "Sb112–I113": 4.12}, "stiff_vibrations_per_cm": [2057, 3331, 3484], "bonded_neighbours_Å": {"O104": "H116 0.98, Si81 1.62", "H108": "I113 1.64", "Sb112": "O98 1.94, O115 1.95, I114 2.78", "I113": "H108 1.64", "O115": "H117 0.98, Sb112 1.95", "H116": "O104 0.98"}, "bader_charges_e": {"O104": -1.48, "H108": 0.06, "Sb112": 1.73, "I113": -0.06, "O115": -1.24, "H116": 0.65}, "gap_eV": {"r²SCAN+rVV10": 3.88, "HSE06-D3(BJ)": 4.57}, "dipole_e_Å": -0.01}, {"state": "the surface after the step", "is": "a minimum", "lengths_Å": {"Sb112–O115": 1.95, "H116–O104": 0.98, "O115–H116": 1.84}, "stiff_vibrations_per_cm": [3471, 3531], "bonded_neighbours_Å": {"O104": "H116 0.98, Si81 1.61", "Sb112": "O98 1.94, O115 1.95, I114 2.78", "O115": "H117 0.98, Sb112 1.95", "H116": "O104 0.98"}, "bader_charges_e": {"O104": -1.48, "Sb112": 1.73, "O115": -1.24, "H116": 0.64}, "gap_eV": {"r²SCAN+rVV10": 4.46, "HSE06-D3(BJ)": 5.12}, "band_edges_from_the_vacuum_eV": {"r²SCAN+rVV10": {"highest_filled": -7.25, "lowest_empty": -2.79}, "HSE06-D3(BJ)": {"highest_filled": -7.7, "lowest_empty": -2.58}}, "dipole_e_Å": 0.14}, {"state": "the leaving gas", "is": "a molecule of HI", "lengths_Å": {"H108–I113": 1.61}, "stiff_vibrations_per_cm": [2320], "bonded_neighbours_Å": {"H108": "I113 1.61", "I113": "H108 1.61"}, "bader_charges_e": {"H108": -0.06, "I113": 0.06}, "homo_lumo_gap_eV": {"r²SCAN+rVV10": 5.62, "HSE06-D3(BJ)": 6.2}}]}, "structures": {"about": "Positions in Å of the reacting groups and the atoms that hold them, with the vacuum along +z. The slab is periodic in its plane, so two bonded atoms may be printed a cell apart. The minima and saddles are r²SCAN+rVV10's.", "the path's start": "Si81 5.09 12.30 12.79; O98 1.23 11.20 13.87; O104 4.76 11.80 14.31; H108 4.88 10.88 14.60; Sb112 1.19 11.14 15.82; I113 3.45 9.55 16.49; I114 -0.71 13.44 16.56; O115 2.60 12.75 15.63; H116 3.42 12.43 15.16; H117 2.22 13.51 15.10", "the saddle": "Si81 5.14 12.32 12.80; O98 1.27 11.16 13.85; O104 4.83 11.85 14.34; H108 5.06 10.90 15.31; Sb112 1.62 11.16 15.76; I113 4.87 9.92 16.78; I114 -0.69 12.61 16.46; O115 2.77 12.75 15.59; H116 4.07 12.33 14.79; H117 2.31 13.50 15.16", "the path's end": "Si81 5.11 12.30 12.81; O98 1.23 11.26 13.79; O104 4.86 11.70 14.30; H108 5.33 10.54 15.69; Sb112 1.66 11.14 15.68; I113 5.25 9.77 17.14; I114 -0.71 12.37 16.49; O115 2.77 12.75 15.65; H116 4.21 12.22 14.83; H117 2.34 13.50 15.18"}, "notes_on_the_results": {"doubts": ["Another proposed path, which might be lower, came to nothing in DFT. The path has a hump, at which no saddle was found."]}, "run_times": ["search for the lowest product with the learned potential PET-MAD and D3(BJ), 2 runs (116 to 117 atoms): 418 to 489 s each on 16 vCPUs (AMD EPYC).", "first guesses at the step's saddles with the learned potential PET-MAD and D3(BJ), 2 runs (116 to 117 atoms): 424 to 436 s each on 16 vCPUs (AMD EPYC).", "relaxations with a learned potential, and not DFT, 3 runs (114 to 117 atoms): 27 to 32 s each on one shared H100.", "checks of the proposed structures with the learned potential PET-MAD and D3(BJ), 3 runs (116 to 117 atoms): 44 to 1,409 s each on 8 vCPUs (AMD EPYC, Intel Xeon).", "r²SCAN+rVV10 relaxation in our DFT code, with the learned potential PET-MAD choosing the steps, 15 runs (112 to 117 atoms): 32 to 321 s each on 16 vCPUs (AMD EPYC, Intel Xeon).", "r²SCAN+rVV10 single point in our DFT code, with a search for lower electronic states, 18 runs (112 to 117 atoms): 43 to 206 s each on 16 vCPUs (AMD EPYC, Intel Xeon).", "r²SCAN+rVV10 relaxation of a molecule in our DFT code, with the learned potential PET-MAD choosing the steps, 3 runs (2 to 4 atoms): 12 to 33 s each on 8 vCPUs (AMD EPYC, Intel Xeon).", "r²SCAN+rVV10 single point of a molecule in our DFT code, with a search for lower electronic states, 3 runs (2 to 4 atoms): 15 to 48 s each on 8 vCPUs (AMD EPYC, AMD EPYC 9755, Intel Xeon).", "search for the step's paths with the learned potential PET-MAD and D3(BJ) (117 atoms): 4,729 s on 16 vCPUs (AMD EPYC).", "searches for saddles and their ends with a learned potential, and not DFT, 3 runs (117 atoms): 10 to 485 s each on one shared H100.", "turning groups about their bonds, with no energies: 2 s on 4 vCPUs (Intel Xeon).", "r²SCAN+rVV10 search for saddles and their ends in our DFT code, with the learned potential PET-MAD choosing the steps (117 atoms): 3,427 s on 16 vCPUs (AMD EPYC).", "rev-vdW-DF2 single point of a molecule in our DFT code, with a search for lower electronic states, 2 runs (2 to 3 atoms): 11 to 44 s each on 8 vCPUs (AMD EPYC, Intel Xeon).", "RPBE single point of a molecule in our DFT code, with a search for lower electronic states, 2 runs (2 to 3 atoms): 6 to 26 s each on 8 vCPUs (AMD EPYC, Intel Xeon).", "HSE06-D3(BJ) single point of a molecule in our DFT code, with a search for lower electronic states, 2 runs (2 to 3 atoms): 12 to 17 s each on 8 vCPUs (AMD EPYC, Intel Xeon).", "ωB97M-V single point of a molecule in our DFT code, with a search for lower electronic states, 2 runs (2 to 3 atoms): 34 to 67 s each on 8 vCPUs (AMD EPYC, Intel Xeon).", "rev-vdW-DF2 single point in our DFT code, with a search for lower electronic states (114 atoms): 86 s on 16 vCPUs (Intel Xeon).", "RPBE single point in our DFT code, with a search for lower electronic states (114 atoms): 32 s on 16 vCPUs (Intel Xeon).", "HSE06-D3(BJ) single point in our DFT code, with a search for lower electronic states (114 atoms): 15 s on one H100.", "ωB97M-V single point in our DFT code, with a search for lower electronic states (114 atoms): 28 s on one H100.", "rev-vdW-DF2 single points on 4 structures in our DFT code, with a search for lower electronic states (117 atoms): 291 s on 16 vCPUs (Intel Xeon).", "RPBE single points on 4 structures in our DFT code, with a search for lower electronic states (117 atoms): 130 s on 16 vCPUs (Intel Xeon).", "HSE06-D3(BJ) single points on 4 structures in our DFT code, with a search for lower electronic states (117 atoms): 57 s on one H100.", "ωB97M-V single points on 4 structures in our DFT code, with a search for lower electronic states (117 atoms): 136 s on one H100.", "r²SCAN+rVV10 force constants by finite differences in our DFT code, 5 runs (114 to 117 atoms): 407 to 1,201 s each on 16 vCPUs (AMD EPYC, Intel Xeon).", "r²SCAN+rVV10 force constants by finite differences in our DFT code, 2 runs (2 to 3 atoms): 35 to 85 s each on 8 vCPUs (AMD EPYC, Intel Xeon).", "single points of a molecule or a capped cluster in HSE06-D3(BJ), ωB97M-V, r²SCAN+rVV10, in a triple-zeta basis, in our DFT code, 7 runs (2 to 14 atoms): 4 to 40 s each on 8 vCPUs (AMD EPYC, Intel Xeon).", "CCSD(T) of a molecule or a capped cluster in a triple-zeta basis, with MP2 in a quadruple-zeta one, in our DFT code, 5 runs (11 to 14 atoms): 40 to 261 s each on 16 vCPUs (AMD EPYC, AMD EPYC 9755, Intel Xeon).", "CCSD(T) of a molecule or a capped cluster in a triple-zeta basis, with MP2 in a quadruple-zeta one, in our DFT code, 2 runs (2 to 3 atoms): 4 to 9 s each on 8 vCPUs (AMD EPYC, Intel Xeon)."]}